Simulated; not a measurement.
{"formula": "YAu2Al2", "space_group": "P4/nmm", "property": "relaxed structure and formation energy", "method": {"name": "r²SCAN", "program": "our DFT code", "known_error": "On alloys and other crystals with few anions or none in our tests, it missed measured formation enthalpies by 0.05 eV per atom and volumes by 1.5% on average. Its competing phases and elements may have used any of our builds. Put on one zero, their energies agreed within 0.13 meV per atom in nine of ten, but about one magnetic run in fifty ended in another state."}, "notes": ["A learned potential took the relaxation's first steps, and DFT finished it. No distortion of lower symmetry was looked for, except any that an order of spins or orbitals brings, so the crystal may be unstable against one.", "The values with spin–orbit coupling rest on a further run, with no atom moved. All the others leave it out. In our tests on six compounds, our DFT code and VASP differed by 0.01 eV per atom on average in the coupling's effect on the formation energy.", "The hull is built from a list of measured and predicted phases of these elements, in the same method. Most of those were relaxed by a learned potential and then loosely by DFT, which in a few left the potential's cell as it was.", "In our tests the cohesive energies of 22 transition metals missed by 0.4 eV per atom on average, and a compound carries its elements' errors in proportion.", "The states at the Fermi level are averaged over about 0.1 eV.", "A label such as Au1 counts that element's sites, in the structure's order.", "The formation energy is relative to hcp Y (ferromagnetic in r²SCAN, unlike the real metal; the moments lower that metal by about 40 meV per Y atom), fcc Au and fcc Al.", "Our list of phases has no other structure of this formula, so none was compared."], "values": {"formation_energy_eV_per_atom": -0.786, "energy_above_hull_meV_per_atom": 0, "cohesive_energy_eV_per_atom": 4.42, "band_gap_eV": 0.0, "states_at_fermi_level_per_eV_per_atom": 0.4, "unenhanced_sommerfeld_coefficient_mJ_per_K2_per_mol_of_atoms": 0.94, "density_g_per_cm3": 9.16, "volume_Å3_per_atom": 19.46, "magnetic_order": "none", "formation_energy_with_spin_orbit_eV_per_atom": -0.82, "band_gap_with_spin_orbit_eV": 0.0, "states_at_fermi_level_with_spin_orbit_per_eV_per_atom": 0.4, "dimensions_of_bonding": 3, "is_polar": false, "nearest_neighbours_Å": {"Au–Al": 2.46, "Y–Al": 3.29}, "neighbours": {"Y": "8 Al (4 at 3.29 and 4 at 3.40 Å) and 8 Au (4 at 3.29 and 4 at 3.38 Å)", "Au1": "4 Al at 2.56 Å, 4 Au at 3.05 Å and 4 Y at 3.38 Å [distorted cuboctahedron]", "Au2": "5 Al (1 at 2.46 and 4 at 2.57 Å) and 4 Y at 3.29 Å", "Al1": "4 Au at 2.57 Å, 4 Al at 3.05 Å and 4 Y at 3.40 Å [distorted cuboctahedron]", "Al2": "5 Au (1 at 2.46 and 4 at 2.56 Å) and 4 Y at 3.29 Å"}, "lowest_mixture_of_other_formulas": [{"formula": "Y4Au9Al13", "space_group": "P-6m2", "share_of_atoms": 0.743, "formation_energy_eV_per_atom": -0.708, "structure_is_by_analogy": true}, {"formula": "Y3Au5Al", "space_group": "Cmcm", "share_of_atoms": 0.257, "formation_energy_eV_per_atom": -0.912, "structure_is_by_analogy": true}], "energy_above_that_mixture_meV_per_atom": -25}, "structure": {"origin_choice": 2, "cell": {"a": 4.31, "c": 10.477}, "sites": [["Y", "2c", 0.25, 0.25, 0.249], ["Au", "2a", 0.75, 0.25, 0], ["Au", "2c", 0.25, 0.25, 0.6335], ["Al", "2b", 0.75, 0.25, 0.5], ["Al", "2c", 0.25, 0.25, 0.8681]], "relaxed_in": "r²SCAN", "before_relaxation": {"source": "a calculated one from the Alexandria database", "space_group": "P4/nmm", "origin_choice": 2, "cell": {"a": 4.339, "c": 10.541}, "sites": [["Y", "2c", 0.25, 0.25, 0.248], ["Au", "2a", 0.75, 0.25, 0], ["Au", "2c", 0.25, 0.25, 0.6333], ["Al", "2b", 0.75, 0.25, 0.5], ["Al", "2c", 0.25, 0.25, 0.8672]]}}, "notes_on_the_results": {"notes": ["The relaxed crystal is itself among the listed phases, one built by analogy with a form of TbAu₂Al₂.", "No lower state came from starting with parallel or opposed spins."]}, "run_times": {"relaxation_and_ground_state": ["The learned potential PET-MAD, first guess at the structure, which DFT may not use (10 atoms): 16 s on 4 vCPUs (AMD EPYC).", "Our DFT code, r²SCAN single point, 8 runs (10 atoms): from 8 s (196 k-points, light settings) to 17 s (192 k-points, spin-polarised, light settings) on 4 vCPUs, summing to 1.8 min.", "Our DFT code, r²SCAN single point, 4 runs (20 atoms, spin-polarised, light settings): from 9 s (98 k-points) to 14 s (96 k-points) on 16 vCPUs (AMD EPYC), summing to 48 s.", "Our DFT code, r²SCAN relaxation (10 atoms, 196 k-points, 5 steps): 20 s on 4 vCPUs (AMD EPYC).", "Our DFT code, r²SCAN relaxation (10 atoms, 432 k-points, 4 steps): 11 s on 16 vCPUs (AMD EPYC).", "Our DFT code, r²SCAN single point with band energies (10 atoms, 256 k-points, bands at 115 k-points): 11 s on 16 vCPUs (AMD EPYC).", "Our DFT code, r²SCAN single point with density of states (10 atoms, 147 k-points, 1,176-point k-mesh for the density of states): 8 s on 16 vCPUs (AMD EPYC).", "Our DFT code, r²SCAN+SOC single point with density of states (10 atoms, 147 k-points, 1,176-point k-mesh for the density of states): 27 s on 16 vCPUs (AMD EPYC).", "Together these used 37 vCPU-minutes."]}}